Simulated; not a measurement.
{"formula": "Tl3Ce2BiS6", "space_group": "C2/m", "property": "magnetic ground state among collinear orders", "method": {"name": "r²SCAN+rVV10", "program": "dft", "known_error": "On compounds of Ce, Yb and the actinides in our tests, it told rightly whether a magnet has a net moment or is an antiferromagnet in 29 of 41, and gave moments to 30 of 43 that have no magnetic order. Its competing phases and elements may have used any of our builds. Put on one zero, their energies agreed within 0.13 meV per atom in nine of ten, but about one magnetic run in fifty ended in another state."}, "notes": ["The moments are spins alone, and a site's is that within a sphere whose radius is about 0.4 of its atom's shortest bond.", "The values with spin–orbit coupling rest on a further run, with no atom moved and the spins started along c. All the others leave it out. A small change in Ce's spin doesn't show that the coupling matters little.", "r²SCAN leaves the 4f electron of trivalent Ce at the Fermi level, which can make an insulator a metal. A partly filled 4f shell has several states in r²SCAN, and a calculation can end in one that is up to 0.1 eV per atom above the lowest.", "The ground state's two gaps alone don't show whether spin–orbit coupling has inverted the bands.", "Beside the open 4f shell of trivalent Ce, Eu or Yb, the gap in r²SCAN+rVV10 usually opens at the 4f levels, and was 4 to 8 times too narrow in our tests on five oxides.", "With spin–orbit coupling a gap in r²SCAN+rVV10 is usually too narrow, unless the bands are inverted, so it needn't be nearer the real one than the gap without.", "The moment on Ce is the spin alone, without the orbital moment, which opposes the spin and is usually larger."], "caution": "Some of these results are doubtful; see the notes after them.", "values": {"magnetic_order": "antiferromagnetic", "kind_of_order_is_decided_in_this_method": false, "net_moment_μB_per_formula_unit": 0.0, "site_moments_μB": {"Ce": [1.0, -1.0]}, "with_spin_orbit": {"sizes_of_spin_moments_μB": {"Ce": 0.97}}, "without_it_on_the_same_k_points": {"sizes_of_spin_moments_μB": {"Ce": 1.0}}, "list_of_orders": [{"order": "spins opposed in all of the Ce–Ce pairs at 4.16 Å and all at 7.75 Å", "energy_meV_per_magnetic_atom": -0.3}, {"order": "the ground state's order (spins opposed in all of the Ce–Ce pairs at 4.16 Å and none at 7.75 Å)", "energy_meV_per_magnetic_atom": -0.3}, {"order": "spins opposed in 2/3 of the Ce–Ce pairs at 4.16 Å and all at 7.75 Å", "energy_meV_per_magnetic_atom": -0.1}, {"order": "spins opposed in none of the Ce–Ce pairs at 4.16 Å and all at 7.75 Å", "energy_meV_per_magnetic_atom": 0.0}, {"order": "parallel spins", "energy_meV_per_magnetic_atom": 0}]}, "structure": {"cell": {"a": 7.212, "b": 12.489, "c": 7.755, "beta": 108.06}, "sites": [["Tl", "2a", 0, 0, 0], ["Tl", "4g", 0, 0.3323, 0], ["Ce", "4h", 0, 0.1666, 0.5], ["Bi", "2d", 0, 0.5, 0.5], ["S", "4i", 0.2383, 0, 0.7097], ["S", "8j", 0.235, 0.3342, 0.7076]], "relaxed_in": "r²SCAN+rVV10", "starting_structure": "a calculated one from the Alexandria database"}, "ground_state": {"method": "r²SCAN+rVV10", "program": "dft", "energy_above_hull_meV_per_atom": 1}, "notes_on_the_results": {"notes": ["By their coarse meshes of k-points, the list's energies can be several meV off.", "The lowest orders that were compared lie within 1 meV per magnetic atom of each other, so in this method the crystal would order only below about 10 K, if at all, unless other pairs of spins couple more strongly.", "The magnetic order is undecided, since the lowest states are too close to rank with confidence. One of them has a net moment of 2.0 μB per formula unit, and the values are for another. Spins are opposed in all of the Ce–Ce pairs at 4.16 Å. The spins form alternating (010) layers, 2.1 to 4.2 Å apart.", "This is the lowest state found from 13 collinear starts. The list's distances and energies, per Ce, are from rougher runs with fewer k-points, on the structure relaxed from parallel spins. With the full k-points, and relaxed only where that promised a gain, this state lies 0.3 meV per Ce below parallel spins. Relaxing this order promised next to no gain, so its structure is the one to which the parallel start relaxed. The gap depends on the order: in r²SCAN+rVV10 and on the same k-points, another state, with a net moment of 2.0 μB per formula unit, has a gap that is 0.07 eV narrower. The list leaves out further states, from 0.0 up."]}}